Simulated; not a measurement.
{"formula": "C15H14FNO2", "space_group": "P-1", "property": "relaxed structure and formation energy", "method": {"name": "r²SCAN+rVV10", "program": "dft", "known_error": "On molecular and organic crystals with hydrogen in our tests, none with a Hubbard U, it put 14 formation energies 0.1 eV per atom below their measured enthalpies, and made volumes 5% too small, on average. Its competing phases and elements may have used any of our builds. Put on one zero, their energies agreed within 0.13 meV per atom in nine of ten, but about one magnetic run in fifty ended in another state."}, "notes": ["The hull is built from a list of measured and predicted phases of these elements, in the same method. Most of those were relaxed by a learned potential and then loosely by DFT, which in a few left the potential's cell as it was.", "The formation energy leaves out zero-point energy, which matters with so much hydrogen, and in our tests those of compounds rich in N–H bonds lay 0.06 to 0.19 eV per atom below their measured enthalpies.", "The cohesive energy is relative to free atoms, and not to free molecules.", "An organic compound can lie far above the hull and still keep, since its bonds change only over high barriers.", "The groups are judged by their atoms' distances, and leave out bonds to metals.", "A label such as C1 counts that element's sites, in the structure's order.", "The formation energy is relative to graphite, H₂ molecules, O₂ molecules, N₂ molecules and F₂ molecules.", "Our list of phases has no other structure of this formula, so none was compared.", "In a crystal of molecules, the gap in r²SCAN+rVV10 was typically 35 to 45% narrower than by G₀W₀ in our tests."], "values": {"formation_energy_eV_per_atom": -0.21, "energy_above_hull_meV_per_atom": 218, "cohesive_energy_eV_per_atom": 5.05, "band_gap_eV": 2.31, "gap_is_direct": false, "least_direct_gap_eV": 2.33, "density_g_per_cm3": 1.44, "volume_Å3_per_atom": 9.06, "magnetic_order": "none", "covalent_groups_of_non_metals_per_formula_unit": {"C15H14FNO2": 1}, "dimensions_of_bonding": 0, "is_polar": false, "nearest_neighbours_Å": {"H–O": 1.0, "H–N": 1.04, "C–H": 1.08, "C–O": 1.28, "C–F": 1.35, "C–C": 1.37}, "neighbours": {"C1, C2, C9, C11, C13, C14 and C15": "1 H at 1.08 to 1.09 Å and 2 C at 1.37 to 1.41 Å (C–C–C 119 to 122°)", "C3 and C5": "1 O at 1.28 to 1.35 Å and 2 C at 1.39 to 1.44 Å", "C4": "2 H at 1.09 Å (108° apart), 1 N at 1.45 Å and 1 C at 1.53 Å (N–C–C 111°)", "C6": "1 F at 1.35 Å and 2 C at 1.37 and 1.42 Å", "C7": "1 H at 1.09 Å, 1 N at 1.30 Å and 1 C at 1.42 Å (N–C–C 122°)", "C8 and C10": "3 C at 1.40 to 1.51 Å", "C12": "2 H at 1.09 Å (107° apart) and 2 C at 1.51 and 1.53 Å (C–C–C 113°)", "H1, H2, H4, H6, H7, H8, H9, H10, H11, H12, H13 and H14": "1 C at 1.08 to 1.09 Å", "H3": "1 O at 1.00 Å, facing 1 O at 1.63 Å (O–H···O 166°)", "H5": "1 N at 1.04 Å, facing 1 O at 1.69 Å (N–H···O 140°)", "O1": "1 C at 1.28 Å", "O2": "1 H at 1.00 Å and 1 C at 1.35 Å", "N": "1 H at 1.04 Å and 2 C at 1.30 and 1.45 Å (C–N–C 127°)", "F": "1 C at 1.35 Å"}, "lowest_mixture_of_other_formulas": [{"formula": "C", "share_of_atoms": 0.409}, {"formula": "CH4", "space_group": "I-43m", "share_of_atoms": 0.227, "formation_energy_eV_per_atom": -0.258, "structure_is_from": "the Materials Project"}, {"formula": "H2O", "space_group": "R-3", "share_of_atoms": 0.182, "formation_energy_eV_per_atom": -1.067, "structure_is_from": "the Materials Project"}, {"formula": "NH4F", "space_group": "P-43m", "share_of_atoms": 0.182, "formation_energy_eV_per_atom": -0.962, "structure_is_from": "our own calculations"}], "energy_above_that_mixture_meV_per_atom": 218}, "structure": {"cell": {"a": 7.16, "b": 9.365, "c": 10.068, "alpha": 66.65, "beta": 74.77, "gamma": 83.58}, "sites": [["C", "2i", 0.0617, 0.2396, 0.4278], ["C", "2i", 0.0931, 0.307, 0.5206], ["C", "2i", 0.2158, 0.1697, 0.3564], ["C", "2i", 0.1997, 0.2917, 0.8096], ["C", "2i", 0.2024, 0.807, 0.9008], ["C", "2i", 0.2138, 0.6436, 0.9404], ["C", "2i", 0.2599, 0.0221, 0.9684], ["C", "2i", 0.2631, 0.8606, 0.9985], ["C", "2i", 0.2754, 0.5413, 0.0619], ["C", "2i", 0.277, 0.3069, 0.5444], ["C", "2i", 0.3236, 0.7541, 0.1254], ["C", "2i", 0.3123, 0.3754, 0.648], ["C", "2i", 0.3307, 0.597, 0.157], ["C", "2i", 0.3986, 0.165, 0.3824], ["C", "2i", 0.4273, 0.2326, 0.4755], ["H", "2i", -0.0278, 0.3608, 0.5755], ["H", "2i", 0.0809, 0.7592, 0.5912], ["H", "2i", 0.0592, 0.1136, 0.2531], ["H", "2i", 0.0478, 0.3272, 0.8198], ["H", "2i", 0.1714, 0.0762, 0.7855], ["H", "2i", 0.2544, 0.3204, 0.8873], ["H", "2i", 0.279, 0.4178, 0.0852], ["H", "2i", 0.2997, 0.0631, 0.0445], ["H", "2i", 0.2694, 0.4982, 0.6153], ["H", "2i", 0.3623, 0.8003, 0.198], ["H", "2i", 0.3762, 0.5143, 0.2541], ["H", "2i", 0.4673, 0.37, 0.6423], ["H", "2i", 0.5167, 0.106, 0.3318], ["H", "2i", 0.4297, 0.7742, 0.5041], ["O", "2i", 0.1432, 0.899, 0.7859], ["O", "2i", 0.1958, 0.1067, 0.2613], ["N", "2i", 0.2093, 0.1248, 0.8513], ["F", "2i", 0.1574, 0.5905, 0.8505]], "relaxed_in": "r²SCAN+rVV10", "before_relaxation": {"source": "a measured one from the Crystallography Open Database", "space_group": "P-1", "cell": {"a": 7.557, "b": 9.465, "c": 10.109, "alpha": 68.52, "beta": 74.05, "gamma": 83.07}, "sites": [["C", "2i", 0.0595, 0.2399, 0.427], ["C", "2i", 0.0981, 0.301, 0.5209], ["C", "2i", 0.1996, 0.1713, 0.3499], ["C", "2i", 0.2055, 0.2839, 0.8025], ["C", "2i", 0.2105, 0.8052, 0.9013], ["C", "2i", 0.2207, 0.6448, 0.9436], ["C", "2i", 0.2581, 0.0245, 0.9612], ["C", "2i", 0.262, 0.8647, 0.9962], ["C", "2i", 0.2731, 0.5522, 0.0647], ["C", "2i", 0.2746, 0.2956, 0.5393], ["C", "2i", 0.3139, 0.7668, 0.1229], ["C", "2i", 0.3156, 0.3582, 0.6453], ["C", "2i", 0.3212, 0.6127, 0.1568], ["C", "2i", 0.3746, 0.1627, 0.3681], ["C", "2i", 0.4111, 0.2246, 0.4617], ["H", "2i", 0.0034, 0.347, 0.573], ["H", "2i", 0.0596, 0.7549, 0.584], ["H", "2i", 0.061, 0.116, 0.252], ["H", "2i", 0.078, 0.3184, 0.8116], ["H", "2i", 0.181, 0.075, 0.788], ["H", "2i", 0.2535, 0.3137, 0.8679], ["H", "2i", 0.2772, 0.4476, 0.087], ["H", "2i", 0.2876, 0.0626, 0.025], ["H", "2i", 0.2887, 0.4665, 0.614], ["H", "2i", 0.3439, 0.8073, 0.1848], ["H", "2i", 0.3576, 0.5489, 0.2402], ["H", "2i", 0.4458, 0.3435, 0.6419], ["H", "2i", 0.4688, 0.1152, 0.3172], ["H", "2i", 0.4697, 0.7817, 0.5272], ["O", "2i", 0.1604, 0.8896, 0.7853], ["O", "2i", 0.172, 0.1108, 0.2538], ["N", "2i", 0.2155, 0.1186, 0.8451], ["F", "2i", 0.1726, 0.5855, 0.8557]]}}, "measured": ["Measured at an unlisted temperature: a = 7.557 Å, b = 9.465 Å, c = 10.109 Å, α = 68.52°, β = 74.05° and γ = 83.07° (Zeitschrift für Kristallographie - New Crystal Structures 224, 531, 2009; COD 8102546). The relaxed volume is 7.5% smaller. In the measured cell, the relaxed fractional coordinates put every atom but H within 0.27 Å of its measured place, and every H within 0.46 Å. A measured place of H is often rough, above all where it was found with X-rays, which hardly see H and put it too near the atom that it is bonded to."], "notes_on_the_results": {"notes": ["DFT reaches this structure both by itself and after a learned potential has taken the relaxation's first steps. No distortion of lower symmetry was looked for, except any that an order of spins or orbitals brings, so the crystal may be unstable against one.", "Its volume ends 8% smaller than in the measured structure from which it began. The calculation leaves out thermal and zero-point expansion.", "The strongest bonds, judged by their lengths, form separate C₁₅H₁₄O₂NF groups, and the shortest contact between those is H–O at 1.63 Å. Between atoms other than H it is O–O at 2.60 Å.", "The NH₄F in the mixture lies 11 meV per atom below a measured form, which is in space group P6_3mc (COD 2107259).", "No moments survive from a start with parallel spins.", "The band gap is indirect, from the zone-boundary point k = (0.5, 0.5, 0.5) to the zone-boundary point k = (0.5, 0, 0.5). The least direct gap lies at the zone-boundary point k = (0.5, 0, 0.5). Here k is in the reciprocal axes of the conventional cell."]}, "run_times": {"relaxation_and_ground_state": ["The learned potential PET-MAD, first guess at the structure, which DFT may not use (66 atoms): 62 s on 4 vCPUs (AMD EPYC).", "r²SCAN+rVV10 single point, 2 runs (66 atoms, 18 k-points, spin-polarised): 16 to 20 s each on 16 vCPUs (Intel Xeon).", "r²SCAN+rVV10 relaxation, 5 runs (66 atoms): from 17 s (24 k-points, 2 steps) to 65 s (18 k-points, 15 steps) on 16 vCPUs (Intel Xeon), summing to 2.6 min.", "r²SCAN+rVV10 single point with band energies, 3 runs (66 atoms, 24 k-points): from 16 s (bands at 15 k-points) to 31 s (bands at 76 k-points) on 16 vCPUs (Intel Xeon), summing to 72 s.", "Together these used 74 vCPU-minutes."]}}